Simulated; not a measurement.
{"formula": "C10H18CdO9", "space_group": "C2/c", "property": "relaxed structure and formation energy", "method": {"name": "r²SCAN+rVV10", "program": "dft", "known_error": "On molecular and organic crystals with hydrogen in our tests, none with a Hubbard U, it put 14 formation energies 0.1 eV per atom below their measured enthalpies, and made volumes 5% too small, on average. Its competing phases and elements may have used any of our builds. Put on one zero, their energies agreed within 0.13 meV per atom in nine of ten, but about one magnetic run in fifty ended in another state."}, "notes": ["The hull is built from a list of measured and predicted phases of these elements, in the same method. Most of those were relaxed by a learned potential and then loosely by DFT, which in a few left the potential's cell as it was.", "The formation energy leaves out zero-point energy, which matters with so much hydrogen.", "An organic compound can lie far above the hull and still keep, since its bonds change only over high barriers.", "The groups are judged by their atoms' distances, and leave out bonds to metals.", "A label such as H1 counts that element's sites, in the structure's order.", "The formation energy is relative to hcp Cd, H₂ molecules, graphite and O₂ molecules.", "Our list of phases has no other structure of this formula, so none was compared.", "The gap in r²SCAN+rVV10 is typically 20 to 30% too narrow, by our tests."], "structure": {"cell": {"a": 7.432, "b": 8.091, "c": 22.542, "beta": 97.66}, "sites": [["Cd", "4e", 0, 0.2146, 0.25], ["H", "8f", 0.08, 0.4316, 0.7301], ["H", "8f", 0.0838, 0.2858, 0.0318], ["H", "8f", 0.1484, 0.2389, 0.5545], ["H", "8f", 0.1322, 0.3489, 0.9045], ["H", "8f", 0.1531, 0.4417, 0.3834], ["H", "8f", 0.1658, 0.1893, 0.6867], ["H", "8f", 0.1603, 0.0022, 0.417], ["H", "8f", 0.2124, 0.4113, 0.122], ["H", "8f", 0.2238, 0.3576, 0.6545], ["C", "8f", 0.0479, 0.1601, 0.0181], ["C", "8f", 0.0837, 0.1333, 0.5309], ["C", "8f", 0.1337, 0.0267, 0.0496], ["C", "8f", 0.1728, 0.1089, 0.1557], ["C", "8f", 0.2285, 0.4449, 0.8958], ["O", "4e", 0, 0.4968, 0.25], ["O", "8f", 0.0962, 0.002, 0.1846], ["O", "8f", 0.1613, 0.2611, 0.1672], ["O", "8f", 0.2227, 0.4891, 0.597], ["O", "8f", 0.2189, 0.3021, 0.6935]], "relaxed_in": "r²SCAN+rVV10", "before_relaxation": {"source": "a measured one from the Crystallography Open Database", "space_group": "C2/c", "cell": {"a": 7.688, "b": 8.229, "c": 22.735, "beta": 95.75}, "sites": [["Cd", "4e", 0, 0.2115, 0.25], ["H", "8f", 0.07, 0.448, 0.7346], ["H", "8f", 0.0777, 0.2644, 0.0295], ["H", "8f", 0.1305, 0.2215, 0.5508], ["H", "8f", 0.1579, 0.3632, 0.9069], ["H", "8f", 0.1783, 0.4506, 0.3879], ["H", "8f", 0.182, 0.2073, 0.6934], ["H", "8f", 0.193, 0.006, 0.4156], ["H", "8f", 0.199, 0.43, 0.1171], ["H", "8f", 0.227, 0.342, 0.665], ["C", "8f", 0.0466, 0.1567, 0.0177], ["C", "8f", 0.0777, 0.1308, 0.5303], ["C", "8f", 0.1256, 0.0255, 0.0486], ["C", "8f", 0.1617, 0.1063, 0.1544], ["C", "8f", 0.2431, 0.4475, 0.8979], ["O", "4e", 0, 0.49, 0.25], ["O", "8f", 0.099, 0.0018, 0.1866], ["O", "8f", 0.1421, 0.2553, 0.1636], ["O", "8f", 0.2168, 0.4835, 0.5993], ["O", "8f", 0.2268, 0.2995, 0.698]]}}, "values": {"formation_energy_eV_per_atom": -0.681, "energy_above_hull_meV_per_atom": 82, "cohesive_energy_eV_per_atom": 4.53, "band_gap_eV": 4.27, "gap_is_direct": false, "least_direct_gap_eV": 4.29, "density_g_per_cm3": 1.95, "volume_Å3_per_atom": 8.84, "magnetic_order": "none", "covalent_groups_of_non_metals_per_formula_unit": {"H2O": 5, "C10H8O4": 1}, "dimensions_of_bonding": 1, "is_polar": false, "nearest_neighbours_Å": {"H–O": 0.97, "H–C": 1.08, "C–O": 1.26, "C–C": 1.39, "Cd–O": 2.28}, "neighbours": {"Cd": "7 O at 2.28 to 2.43 Å [distorted CdO₇ pentagonal bipyramid]", "H1": "1 O at 0.98 Å, facing 1 O at 1.75 Å (O–H···O 179°)", "H2, H3, H4 and H5": "1 C at 1.08 to 1.09 Å", "H6, H8 and H9": "1 O at 0.99 to 1.00 Å, facing 1 O at 1.63 to 1.68 Å (O–H···O 167 to 172°)", "H7": "1 O at 0.97 Å", "C1 and C2": "1 H at 1.08 to 1.09 Å and 2 C at 1.39 to 1.40 Å (C–C–C 121°)", "C3": "3 C (2 at 1.40 and 1 at 1.51 Å)", "C4": "2 O at 1.26 Å (121° apart) and 1 C at 1.52 Å", "C5": "2 H at 1.09 Å (109° apart) and 2 C at 1.51 and 1.52 Å (C–C–C 109°)", "O1 and O5": "2 H at 0.98 to 1.00 Å (108 to 110° apart) and 1 Cd at 2.28 to 2.30 Å", "O2 and O3": "1 C at 1.26 Å and 1 Cd at 2.38 to 2.43 Å (C–O–Cd 91 to 94°)", "O4": "2 H at 0.97 and 0.99 Å (105° apart)"}, "lowest_mixture_of_other_formulas": [{"formula": "H2O", "space_group": "R-3", "share_of_atoms": 0.553, "formation_energy_eV_per_atom": -1.067, "structure_is_from": "the Materials Project"}, {"formula": "C", "share_of_atoms": 0.25}, {"formula": "Cd(OH)2", "space_group": "Cm", "share_of_atoms": 0.132, "formation_energy_eV_per_atom": -1.19, "structure_is_from": "the Materials Project"}, {"formula": "CH4", "space_group": "I-43m", "share_of_atoms": 0.066, "formation_energy_eV_per_atom": -0.258, "structure_is_from": "the Materials Project"}], "energy_above_that_mixture_meV_per_atom": 82}, "measured": ["Measured at 173 K: a = 7.688 Å, b = 8.229 Å, c = 22.735 Å and β = 95.75° (Uebler and LaDuca, Acta Crystallographica E, 2011; COD 2232639). The relaxed volume is 6.1% smaller. In the measured cell, the relaxed fractional coordinates put every atom but H within 0.17 Å of its measured place, and every H within 0.27 Å. A measured place of H is often rough, above all where it was found with X-rays, which hardly see H and put it too near the atom that it is bonded to."], "notes_on_the_results": {"notes": ["DFT reaches this structure both by itself and after a learned potential has taken the relaxation's first steps. No distortion of lower symmetry was looked for, except any that an order of spins or orbitals brings, so the crystal may be unstable against one.", "Its volume ends 6% smaller than in the measured structure from which it began. The calculation leaves out thermal and zero-point expansion.", "The strongest bonds, judged by their lengths, form chains and separate H₂O groups, and the shortest contact between those is H–O at 1.63 Å. That joins two of one kind of part, and not parts of different kinds. Between atoms other than H it is O–O at 2.62 Å.", "No moments survive from a start with parallel spins.", "The band gap is indirect, from the zone-boundary point k = (0.5, 0.5, 0) to the zone-boundary point k = (0, 1, 0). The least direct gap lies at the zone-boundary point k = (0, 1, 0). Here k is in the reciprocal axes of the conventional cell."]}, "run_times": {"relaxation_and_ground_state": ["The learned potential PET-MAD, first guess at the structure, which DFT may not use (76 atoms): 2.0 min on 4 vCPUs (AMD EPYC).", "r²SCAN+rVV10 single point, 2 runs (76 atoms, 15 k-points, spin-polarised): 10 to 15 s each on 16 vCPUs (AMD EPYC).", "r²SCAN+rVV10 relaxation, 4 runs (76 atoms): from 21 s (15 k-points, 7 steps) to 36 s (15 k-points, 13 steps) on 16 vCPUs (AMD EPYC), summing to 1.9 min.", "r²SCAN+rVV10 single point with band energies, 2 runs (76 atoms, 15 k-points): 16 s (bands at 28 k-points) and 24 s (bands at 50 k-points) on 16 vCPUs (AMD EPYC).", "Together these used 55 vCPU-minutes."]}}